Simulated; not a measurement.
{"formula": "KNaSe", "space_group": "Pnma", "property": "band gap", "method": {"name": "HSE06, without phonons or spin–orbit coupling, but for the values that name the coupling", "program": "dft", "known_error": "In our tests on 150 semiconductors to which it gave 1 to 4 eV, HSE06 missed the measured gap by 0.3 eV on average, and was up to about 1 eV too narrow in ionic ones."}, "notes": ["In our tests on 16 gaps under 4 eV, HSE06 with the coupling was 0.2 eV narrower than measured on average, and it can be 1 eV narrower in an ionic crystal."], "values": {"band_gap_eV": 3.11, "gap_type": "direct", "valence_top_at": "Γ", "conduction_bottom_at": "Γ", "least_direct_gap_eV": 3.11, "band_gap_with_spin_orbit_eV": 3.03}, "structure": {"cell": {"a": 8.005, "b": 4.789, "c": 8.571}, "sites": [["K", "4c", 0.0108, 0.25, 0.1867], ["Na", "4c", 0.1471, 0.25, 0.5758], ["Se", "4c", 0.2801, 0.25, 0.8958]], "relaxed_in": "r²SCAN+rVV10", "starting_structure": "a measured one from the Crystallography Open Database"}, "ground_state": {"method": "r²SCAN+rVV10", "program": "dft", "energy_above_hull_meV_per_atom": 0, "band_gap_eV": 2.75, "magnetic_order": "none"}, "notes_on_the_results": {"notes": ["The gap with spin–orbit coupling is HSE06's, less the 0.08 eV that the coupling takes from the gap in r²SCAN on this structure."]}, "run_times": {"this_property": ["HSE06 single point with band energies (12 atoms, 45 k-points, bands at 7 k-points): 33 s on 16 vCPUs (AMD EPYC).", "r²SCAN single point, 2 runs (12 atoms): 6 s (45 k-points) and 15 s (128 k-points) on 4 vCPUs (AMD EPYC).", "r²SCAN single point with band energies (12 atoms, 45 k-points, bands at 67 k-points): 7 s on 16 vCPUs (AMD EPYC).", "r²SCAN single point with band energies (12 atoms, 45 k-points, bands at 4 k-points): 7 s on 4 vCPUs (AMD EPYC).", "r²SCAN+SOC single point with band energies (12 atoms, 45 k-points, with a search for the band edges over many further k-points): 10 s on 16 vCPUs (AMD EPYC).", "Together these used 15 vCPU-minutes.", "Of these, the runs added for a study of the band edges with spin–orbit coupling (methods run: r²SCAN, r²SCAN+SOC) used 6.4 vCPU-minutes.", "A calculation may also rest on runs that weren't added for it."]}}